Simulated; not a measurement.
{"formula": "Ti2NbBi", "space_group": "P4/mmm", "property": "Bader charges", "method": {"name": "r²SCAN, with Bader's analysis of the density", "program": "our DFT code", "known_error": "In our tests on over 100 crystals, our DFT code's and VASP's mean charges of an element differed by 0.01 e in the median, and by about 0.3 e at most, in perchlorates, where our DFT code's match a calculation with all the electrons."}, "notes": ["A Bader charge is not an oxidation state: in a salt it's usually smaller, and in an alloy it also counts how the atoms share the space.", "Our own script averages the atoms' charges, and gives any maximum of the density on a bond between two like atoms of a non-metal or metalloid to those atoms.", "Electrons between the atoms, as in an electride, count as an atom's unless the density has a maximum there.", "The values leave out spin–orbit coupling."], "caution": "The crystal's structure or ground state is in some doubt; see the notes after the results.", "values": {"mean_charges_e": {"Ti": 0.84, "Nb": -0.35, "Bi": -1.33}, "mean_basin_volumes_Å3": {"Ti": 12.9, "Nb": 21.5, "Bi": 27.3}}, "structure": {"cell": {"a": 4.462, "c": 3.743}, "sites": [["Ti", "2e", 0, 0.5, 0.5], ["Nb", "1a", 0, 0, 0], ["Bi", "1c", 0.5, 0.5, 0]], "relaxed_in": "r²SCAN", "starting_structure": "a calculated one from the Alexandria database"}, "ground_state": {"method": "r²SCAN", "program": "our DFT code", "energy_above_hull_meV_per_atom": 55, "magnetic_order": "none"}, "notes_on_the_results": {"notes": ["The remaining notes are on the crystal's structure and ground state.", "Another structure of this formula, one from OQMD in space group P4/mmm too but with its atoms arranged differently, lies 36 meV per atom below the crystal."]}, "run_times": {"this_property": ["Our DFT code, r²SCAN single point with Bader charges (4 atoms, 2,816 k-points): 35 s on 4 vCPUs (Intel Xeon)."]}}